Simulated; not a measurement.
{"material": "amorphous Hf₅₄Ti₂₄Zr₂₂ oxide", "nominal_atomic_percent": {"Hf": 18.0, "O": 66.67, "Ti": 8.0, "Zr": 7.33}, "how_its_cells_were_made": "The learned potential PET-MAD-S 1.6 cooled 6 melts of about 100 atoms (starting temperature 4200 to 4500 K) at 91 to 99 K/ps, with its pressure corrected to DFT's, to 45% of their starting temperature, and then to 300 K in a few ps. VASP, in r²SCAN+rVV10 without spin, then relaxed each glass's atoms and volume at 0 K. Springs kept the hot anions from pairing. So fast a quench leaves more disorder than a real glass has, and the composition may really crystallise or unmix.", "cell": "Number 2 of 6. One cell's values scatter about the glass's.", "atoms_in_the_cell": {"Hf": 18, "O": 68, "Ti": 8, "Zr": 8}, "structure": {"method": "A learned potential's quench, last relaxed in r²SCAN+rVV10 by our DFT code.", "cubic_cell_side_angstrom": 10.652, "positions_angstrom": {"Hf": [[4.0, 1.92, 8.66], [4.75, 9.27, 3.39], [9.51, 4.3, 6.21], [10.54, 8.26, 0.79], [2.73, 10.4, 0.96], [7.09, 6.47, 1.51], [2.35, 8.11, 9.18], [6.51, 4.04, 3.66], [3.66, 10.43, 6.32], [6.94, 7.07, 6.44], [0.6, 9.83, 4.01], [1.06, 2.0, 2.48], [1.91, 4.82, 7.58], [9.22, 0.71, 9.77], [9.0, 1.67, 4.42], [7.29, 3.35, 9.33], [6.35, 1.08, 1.39], [4.67, 5.68, 9.67]], "O": [[6.16, 8.62, 4.97], [8.67, 8.46, 5.62], [2.56, 0.41, 7.77], [0.54, 8.01, 5.26], [3.09, 1.4, 2.33], [0.52, 1.29, 4.35], [6.7, 10.21, 2.83], [6.43, 4.8, 10.44], [0.76, 8.37, 7.99], [4.7, 0.37, 4.44], [6.27, 7.35, 10.28], [9.63, 2.19, 6.27], [0.09, 8.12, 2.77], [6.64, 9.97, 10.42], [8.83, 7.01, 0.24], [7.59, 0.4, 5.34], [1.74, 3.37, 1.12], [6.11, 5.48, 5.26], [8.56, 7.1, 8.14], [8.01, 4.74, 2.22], [3.92, 5.05, 0.96], [5.21, 3.08, 4.93], [1.04, 10.61, 2.17], [7.77, 1.44, 8.52], [0.95, 3.68, 6.02], [2.43, 3.31, 3.7], [2.74, 1.48, 10.33], [3.8, 7.29, 0.02], [8.5, 4.29, 8.02], [8.94, 9.87, 8.16], [10.44, 5.18, 4.33], [0.2, 10.35, 6.16], [5.58, 7.97, 1.93], [2.99, 6.28, 8.52], [3.78, 9.59, 9.84], [5.75, 5.92, 7.75], [1.34, 9.35, 10.56], [3.98, 7.46, 4.2], [3.31, 8.46, 6.92], [3.68, 4.21, 6.72], [5.65, 5.6, 2.66], [0.01, 1.44, 8.66], [9.29, 10.32, 3.65], [4.75, 10.39, 1.47], [2.2, 5.96, 5.75], [8.06, 7.6, 3.04], [2.11, 2.77, 8.08], [3.11, 8.71, 2.1], [5.16, 0.62, 7.41], [10.38, 1.74, 0.65], [8.49, 6.02, 5.67], [7.87, 1.96, 0.26], [0.01, 5.66, 7.35], [0.86, 4.55, 9.35], [5.27, 1.91, 10.44], [2.59, 9.56, 4.65], [6.61, 8.78, 7.73], [9.23, 9.57, 0.05], [7.68, 2.11, 2.72], [0.7, 6.96, 10.18], [9.16, 4.09, 10.5], [8.06, 3.5, 4.89], [10.01, 3.01, 2.93], [2.84, 1.55, 5.58], [5.28, 2.68, 2.38], [2.09, 5.95, 3.06], [5.78, 3.13, 7.97], [3.78, 3.81, 9.54]], "Ti": [[8.86, 3.2, 1.51], [5.37, 4.35, 6.58], [10.14, 8.88, 6.92], [5.17, 8.89, 0.21], [3.9, 2.04, 4.13], [7.68, 9.39, 4.09], [2.61, 7.72, 5.4], [1.6, 4.83, 4.37]], "Zr": [[3.8, 3.08, 0.93], [9.81, 5.7, 9.26], [9.63, 7.0, 4.26], [0.98, 1.64, 6.65], [7.86, 8.41, 9.47], [1.05, 2.71, 9.95], [7.11, 0.04, 7.22], [3.75, 6.65, 2.17]]}}, "density": {"method": "The volume that VASP's r²SCAN+rVV10 gave after the learned potential's quench.", "known_error": "It was 4% from the measured density (root mean square) in 45 oxide glasses and dense films.", "g_per_cm3": 7.44}, "thermal_conductivity": {"method": "Calculated by the harmonic theory of Allen and Feldman, in r²SCAN+rVV10 without spin, by our plane-wave PAW DFT code. That relaxed the cell's atoms again at its volume, to 0.003 eV/Å, and found its force constants by perturbation theory, at 500 eV and Γ. They were interpolated to 4×4×4 wavevectors, with the long-ranged forces of the Born charges. A mode's diffusivity sums its couplings to the others by the heat flux, and we gave that sum's delta function a Gaussian's standard deviation of 1.2 meV, which is four spacings of the lower half of the modes. The modes have Bose–Einstein statistics, and the structure is frozen at every temperature. Anharmonicity, the long free paths of sound waves, any electrons' heat and a film's interfaces are left out.", "known_error": "It usually reads low, and it failed its check on films. For about 55 bulk oxide glasses at room temperature, it gave a median 0.8 of the measured value, and 0.65 to 1.1 for eight in ten. About a quarter of those were measured as diffusivities, which we multiplied by our own heat capacities. For 19 oxide and nitride films the median was 0.8 too, but that range was 0.5 to 1.6, and it predicted the changes between one laboratory's films no better than assuming none. In–Zn and In–Ga–Zn oxides read 0.45 to 0.75, and no oxide of Hf or Zr could be checked. Other temperatures are nearly unchecked, and the cold values can be much lower still, as Si₃N₄'s was at 100 K.", "at_300_k_w_per_m_k": 0.897, "along_x_y_and_z_at_300_k_w_per_m_k": [0.901, 0.907, 0.882], "by_temperature_w_per_m_k": {"100 K": 0.392, "150 K": 0.574, "200 K": 0.717, "250 K": 0.822, "300 K": 0.897, "400 K": 0.991, "500 K": 1.04, "600 K": 1.08}}, "dielectric_response": {"method": "Perturbation theory in r²SCAN+rVV10 by our DFT code, on a shifted 2×2×2 mesh, with the ions' part from the harmonic modes at Γ. One soft mode can dominate that part in a cell.", "known_error": "These weren't themselves checked against measurements. In 356 oxide cells both constants were a median 2% above those of a method in VASP, whose static constant erred by about 25% against measured oxides. That one was 1.6 to 1.8 times too high for five of nine films with much La or Zr, and only 0.4 to 0.6 of the four highest measured constants, those of Nb₂O₅, SrTa₂O₆, LaLuO₃ and a bismuth borate.", "electronic_dielectric_constant": 4.77, "static_dielectric_constant": 21.9, "mean_born_charges_e": {"Hf": 5.15, "O": -2.54, "Ti": 4.85, "Zr": 5.11}}, "run_times": ["r²SCAN+rVV10 relaxation, perturbation theory with a field and Allen–Feldman sums in our DFT code (102 atoms): 795 s on 16 vCPUs (AMD EPYC)."]}